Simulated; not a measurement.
{"formula": "CaFeRuGe2", "space_group": "I-4m2", "property": "optical response and colour of a metal", "method": {"name": "r²SCAN", "program": "dft", "known_error": "In our tests on 21 metals, its reflectance near 633 nm missed the measured one by 4 percentage points in the median, but by 19 to 28 in copper, TiN and AuAl₂, and in an earlier test by 38 in VN."}, "notes": ["The spectrum is that of independent particles, without local fields or spin–orbit coupling. The free electrons' damping isn't calculated, but taken as 0.1 eV. The transitions between bands are smeared by 0.1 eV, and their lifetimes, which would smooth peaks and dips, are left out.", "A reflectance is a flat surface's at normal incidence, and the colour is that of its mirror reflection in daylight. They and ε are means over polarisations. The film is free-standing and has that mean ε, and the sunlight is AM1.5G. The sphere is far smaller than the wavelength, and a value for a range is a mean over photon energy. The dip is the lowest clear local minimum from 390 to 750 nm, and its place is only rough.", "These are the figures of the magnetic order that is given, and can change much with that order. The plasma energy and colour can be far off if the moments are false.", "The lowest plasmon is taken as the first energy at which ε₁ rises through zero with an ε₂ under 2, or under 5 if that zero is sharp. The strongest peak of energy loss can lie far higher. Over 8 eV ε₁ often grazes zero, so the plasmon can be many eV wide, and another zero could have counted. Its energy hasn't been tested against measurement.", "The remaining notes are on the crystal's structure and ground state.", "r²SCAN puts the magnetic metals Cr, Fe and Co too low in energy beside many of their compounds, so one that has been made can seem unstable, most of all where that element is among its competing phases.", "r²SCAN can give a metal moments that are too large, or that the real one lacks, and can choose the wrong order."], "structure": {"cell": {"a": 3.988, "c": 10.941}, "sites": [["Ca", "2a", 0, 0, 0], ["Fe", "2c", 0, 0.5, 0.25], ["Ru", "2d", 0, 0.5, 0.75], ["Ge", "4e", 0, 0, 0.3799]], "relaxed_in": "r²SCAN", "starting_structure": "a calculated one from the Alexandria database"}, "values": {"unscreened_plasma_energy_of_free_electrons_eV": 3.51, "least_unscreened_plasma_energy_over_polarisations_eV": 3.41, "polarisation_of_plasmon_and_onset": "none, as they are those of the mean ε", "lowest_plasmon_eV": 16.34, "interband_onset_eV": null, "reflectance_percent": {"450 nm": 44, "550 nm": 46, "633 nm": 48, "650 nm": 48}, "permittivity_at_633_nm": {"ε1": 4.8, "ε2": 18}, "dip_in_reflectance": {"wavelength_nm": 460, "reflectance_percent": 44}, "interband_ε2": {"0.5 eV": 20, "0.75 eV": 18, "1 eV": 20, "1.25 eV": 21, "1.5 eV": 23, "2 eV": 17, "3 eV": 15, "5 eV": 7.1}, "colour_CIELAB": {"L*": 74, "a*": -1, "b*": 2, "C*": 2}, "sunlight_absorbed_by_an_opaque_piece_percent": 50, "daylight_through_a_10_nm_film_percent": 27, "width_of_hyperbolic_range_eV": 0.0, "absorption_of_a_small_sphere_in_water_um2_per_um3": {"400 to 700 nm": 14, "700 to 1350 nm": 5.5}, "mean_interband_ε2_from_800_to_2500_nm": 20}, "ground_state": {"method": "r²SCAN", "program": "dft", "energy_above_hull_meV_per_atom": 19, "magnetic_order": "ferromagnetic"}, "notes_on_the_results": {"notes": ["The free electrons' plasma energy is 3.51 eV (3.6 across c and 3.4 along c). The mean ε₁ first rises through zero at 0.69 eV, but with an ε₂ of 22 that is too damped to count as a plasmon. The lowest zero that is sharp, or has little loss, is the plasmon at 16.34 eV.", "Up to 8 eV, the mean ε₂ of the transitions between bands has local peaks of 23 at 1.4 eV and 16 at 3.1 eV. It is already over 1 at 0.3 eV, the lowest energy that is looked at, so no onset is given. A clear window, in which it stays under 1 just above the plasmon, is looked for only where the plasmon lies under 5 eV.", "At 633 nm, depending on the polarisation, it reflects 50% across c and 43% along c, a contrast of 7 points.", "The absorption of a small sphere of it in water has no strong, clear peak between 0.5 and 5 eV, but rises to 58 μm² per μm³ by 5 eV. The sphere's plasmon needs ε₁ near −3.5 and a small ε₂.", "From 5.82 eV to 8 eV, the highest that is looked at, ε₁ is negative for one polarisation and positive for another, and that is the widest of several such stretches. But to count as hyperbolic it has to be larger in size than ε₂ in both, and no such range is 0.05 eV wide. Within that stretch it comes nearest at 7.04 eV, where ε is 0.78 + 5.3i across c and −2.6 + 6.6i along c."]}, "run_times": {"this_property": ["r²SCAN single point with independent-particle optics (5 atoms, 2,304 k-points, 1,152-point k-mesh for the optics, 79 bands, k·p interpolation between the k-points, spin-polarised): 2.5 min on 4 vCPUs (AMD EPYC)."]}}